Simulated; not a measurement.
{"series": "About 3 foreign atoms per nm² between two crystals of Cu(111)", "what_changes": "their element", "about": "These values are gathered from the members' own records, and the series may have further members that aren't given here. A pair of members is compared in the methods that have both. The methods disagree on it if two put it in opposite orders, each by more than any stated margin, and it's otherwise too close to tell if one is within that margin. Signs are counted likewise. A percentage is null where the mean size is within the margin. Agreement between methods doesn't show that they're right.", "quantities": [{"quantity": "the specific resistance at 300 K, in fΩ m²", "methods_and_checks": ["Landauer transmission at zero bias between perfect leads, by plane-wave DFT, with every method on one structure. The value is 1/G − (1/G₁ + 1/G₂)/2, where G₁ and G₂ are the ballistic conductances of the two leads alone. A join with foreign atoms is in the lowest form that was found with the conductors' faces free to rearrange, and not as a process would leave it. Leads of one conductor are aligned or twinned, so their clean join has no ordinary grain boundary and little or no resistance, whereas two conductors' has its own. Its values can differ twofold between nearly tied forms, or between repeats. This method missed its lab check. On sharp joins of 27 pairs of elemental metals, the main method differed from the resistances measured in cold, mostly sputtered multilayers by a factor of 1.8 on average, with 16 too high, and several off by over threefold. A magnet counted by a quarter of the sum of its two spins' resistances. Without the 4 pairs that mix most in those samples the mean factor was 1.6. Where two pairs' measurements differ by over 75%, it ordered them rightly 83% of the time. Through a layer of h-BN it was many orders of magnitude under the one measurement, whose transferred sheet may not have been in clean contact. We found no usable measurement for a conducting liner, a residue or a compound's join."], "members": [{"member": "B", "note": "It has 3.0 per nm². From the bottom up, the repeat's layers of atoms around the B are 12 Cu / 12 Cu / 11 Cu + 2 B (over 1.0 Å) / 12 Cu / 12 Cu, with 2.1, 2.1, 2.1 and 2.1 Å between their mean heights. Those foreign atoms have 1 bond to each other. The plane there that the fewest bonds between the leads' atoms cross has 91% as many as in the lower crystal, counting a bond as fading from 2.6 to 2.91 Å. Other forms, in r²SCAN: 0.218 (0.01 J/m² higher) and 0.229 (0.02 J/m² higher).", "r²SCAN": 0.198, "PBEsol": 0.195, "LAK": 0.207}, {"member": "C", "note": "It has 3.0 per nm². From the bottom up, the repeat's layers of atoms around the C are 12 Cu / 12 Cu / 11 Cu + 2 C (over 0.8 Å) / 12 Cu / 12 Cu, with 2.1, 2.1, 2.1 and 2.1 Å between their mean heights. Those foreign atoms have 1 bond to each other. The plane there that the fewest bonds between the leads' atoms cross has 92% as many as in the lower crystal, counting a bond as fading from 2.6 to 2.91 Å. Other forms, in r²SCAN: 0.309 (0.01 J/m² higher) and 0.308 (0.01 J/m² higher).", "r²SCAN": 0.305, "PBEsol": 0.303, "LAK": 0.311}, {"member": "Cl", "note": "It has 3.0 per nm². From the bottom up, the repeat's layers of atoms around the Cl are 12 Cu / 9 Cu + 2 Cl / 12 Cu / 12 Cu, with 2.1, 2.1 and 2.1 Å between their mean heights. The plane there that the fewest bonds between the leads' atoms cross has 71% as many as in the lower crystal, counting a bond as fading from 2.6 to 2.91 Å. Other forms, in r²SCAN: 0.458 (0.00 J/m² higher) and 0.441 (0.02 J/m² higher).", "r²SCAN": 0.393, "PBEsol": 0.374, "LAK": 0.411}, {"member": "F", "note": "It has 3.0 per nm². From the bottom up, the repeat's layers of atoms around the F are 12 Cu / 12 Cu / 11 Cu + 1 F / 11 Cu + 1 F / 12 Cu / 12 Cu, with 2.1, 2.1, 2.1, 2.1 and 2.1 Å between their mean heights. The plane there that the fewest bonds between the leads' atoms cross has 86% as many as in the lower crystal, counting a bond as fading from 2.6 to 2.91 Å. Other forms, in r²SCAN: 0.278 (0.00 J/m² higher) and 0.324 (0.01 J/m² higher).", "r²SCAN": 0.25, "PBEsol": 0.247, "LAK": 0.255}, {"member": "H", "note": "It has 3.0 per nm². From the bottom up, the repeat's layers of atoms around the H are 12 Cu / 12 Cu / 2 H / 12 Cu / 12 Cu, with 2.1, 1.1, 1.1 and 2.1 Å between their mean heights. The plane there that the fewest bonds between the leads' atoms cross has 100% as many as in the lower crystal, counting a bond as fading from 2.6 to 2.91 Å. Other forms, in r²SCAN: 0.0773 (0.00 J/m² higher) and 0.0855 (0.01 J/m² higher).", "r²SCAN": 0.0769, "PBEsol": 0.0709, "LAK": 0.0808}, {"member": "N", "note": "It has 3.0 per nm². From the bottom up, the repeat's layers of atoms around the N are 12 Cu / 12 Cu / 2 N / 12 Cu / 12 Cu, with 2.1, 1.1, 1.1 and 2.1 Å between their mean heights. The plane there that the fewest bonds between the leads' atoms cross has 79% as many as in the lower crystal, counting a bond as fading from 2.6 to 2.91 Å. Other forms, in r²SCAN: 0.573 (0.01 J/m² higher) and 0.551 (0.04 J/m² higher).", "r²SCAN": 0.542, "PBEsol": 0.532, "LAK": 0.56}, {"member": "O", "note": "It has 3.0 per nm². From the bottom up, the repeat's layers of atoms around the O are 12 Cu / 12 Cu / 1 O / 11 Cu / 1 O / 12 Cu / 12 Cu, with 2.1, 1.2, 0.9, 0.7, 1.4 and 2.1 Å between their mean heights. The plane there that the fewest bonds between the leads' atoms cross has 87% as many as in the lower crystal, counting a bond as fading from 2.6 to 2.91 Å. Other forms, in r²SCAN: 0.321 (0.00 J/m² higher) and 0.407 (0.01 J/m² higher).", "r²SCAN": 0.345, "PBEsol": 0.337, "LAK": 0.352}, {"member": "S", "note": "It has 3.0 per nm². From the bottom up, the repeat's layers of atoms around the S are 12 Cu / 12 Cu / 10 Cu + 2 S / 12 Cu / 12 Cu, with 2.1, 2.1, 2.1 and 2.1 Å between their mean heights. The plane there that the fewest bonds between the leads' atoms cross has 83% as many as in the lower crystal, counting a bond as fading from 2.6 to 2.91 Å. Other forms, in r²SCAN: 0.375 (0.00 J/m² higher) and 0.385 (0.00 J/m² higher).", "r²SCAN": 0.377, "PBEsol": 0.358, "LAK": 0.395}, {"member": "Si", "note": "It has 3.0 per nm². From the bottom up, the repeat's layers of atoms around the Si are 12 Cu / 12 Cu / 10 Cu + 2 Si / 12 Cu / 12 Cu, with 2.1, 2.1, 2.1 and 2.1 Å between their mean heights. The plane there that the fewest bonds between the leads' atoms cross has 83% as many as in the lower crystal, counting a bond as fading from 2.6 to 2.91 Å. Other forms, in r²SCAN: 0.156 (0.00 J/m² higher) and 0.14 (0.00 J/m² higher).", "r²SCAN": 0.135, "PBEsol": 0.127, "LAK": 0.147}], "agreement": {"margin": 0.02, "all methods": {"on_each_member's_sign": {"agree": 9, "disagree": 0}, "on_each_pair's_order": {"agree": 35, "disagree": 0, "too_close_to_tell": 1}}, "PBEsol against r²SCAN": {"on_each_member's_sign": {"agree": 9, "disagree": 0}, "on_each_pair's_order": {"agree": 35, "disagree": 0, "too_close_to_tell": 1}, "mean_difference": -0.00867, "mean_absolute_difference_as_percent_of_the_mean_size": 3.0, "mean_absolute_difference_in_changes_between_members_as_percent_of_their_mean_size": 4.3}, "LAK against r²SCAN": {"on_each_member's_sign": {"agree": 9, "disagree": 0}, "on_each_pair's_order": {"agree": 35, "disagree": 0, "too_close_to_tell": 1}, "mean_difference": 0.0108, "mean_absolute_difference_as_percent_of_the_mean_size": 3.7, "mean_absolute_difference_in_changes_between_members_as_percent_of_their_mean_size": 4.0}}}, {"quantity": "the least work of separation that was found, with the foreign atoms free to take either face, in J/m²", "methods_and_checks": ["Plane-wave DFT, at 0 K, with the other methods as single points. A join with foreign atoms is in the lowest form that was found with the conductors' faces free to rearrange, and not as a process would leave it. Leads of one conductor are aligned or twinned, so their clean join has no ordinary grain boundary and little or no resistance, whereas two conductors' has its own. Its values can differ twofold between nearly tied forms, or between repeats. The work of separation is the least that was found for a cut at the join, with the foreign atoms free to take any place on either face, so a fast crack may need more. The leads' atoms only relax after each such move, though that can rebuild a face. None comes from or goes to the bulk on parting, so the faces keep any vacancies of the join. Works of adhesion missed our lab check, on 12 similar pairs, nearly all with Cu. Clean cells at 0 K differed from the measurements, most of which were made hot, by 99% of their size on average (10 too high)."], "members": [{"member": "B", "note": "It has 3.0 per nm². From the bottom up, the repeat's layers of atoms around the B are 12 Cu / 12 Cu / 11 Cu + 2 B (over 1.0 Å) / 12 Cu / 12 Cu, with 2.1, 2.1, 2.1 and 2.1 Å between their mean heights. Those foreign atoms have 1 bond to each other. The plane there that the fewest bonds between the leads' atoms cross has 91% as many as in the lower crystal, counting a bond as fading from 2.6 to 2.91 Å.", "r²SCAN": 3.02, "PBEsol": 3.2, "RPBE": 2.17}, {"member": "C", "note": "It has 3.0 per nm². From the bottom up, the repeat's layers of atoms around the C are 12 Cu / 12 Cu / 11 Cu + 2 C (over 0.8 Å) / 12 Cu / 12 Cu, with 2.1, 2.1, 2.1 and 2.1 Å between their mean heights. Those foreign atoms have 1 bond to each other. The plane there that the fewest bonds between the leads' atoms cross has 92% as many as in the lower crystal, counting a bond as fading from 2.6 to 2.91 Å.", "r²SCAN": 2.79, "PBEsol": 2.99, "RPBE": 1.94}, {"member": "Cl", "note": "It has 3.0 per nm². From the bottom up, the repeat's layers of atoms around the Cl are 12 Cu / 9 Cu + 2 Cl / 12 Cu / 12 Cu, with 2.1, 2.1 and 2.1 Å between their mean heights. The plane there that the fewest bonds between the leads' atoms cross has 71% as many as in the lower crystal, counting a bond as fading from 2.6 to 2.91 Å.", "r²SCAN": 1.85, "PBEsol": 2.05, "RPBE": 1.1}, {"member": "F", "note": "It has 3.0 per nm². From the bottom up, the repeat's layers of atoms around the F are 12 Cu / 12 Cu / 11 Cu + 1 F / 11 Cu + 1 F / 12 Cu / 12 Cu, with 2.1, 2.1, 2.1, 2.1 and 2.1 Å between their mean heights. The plane there that the fewest bonds between the leads' atoms cross has 86% as many as in the lower crystal, counting a bond as fading from 2.6 to 2.91 Å. On parting, 1 Cu of the leads moved by over 1 Å (up to 2.6), and the work includes whatever that rebuilding gains.", "r²SCAN": 2.35, "PBEsol": 2.46, "RPBE": 1.5}, {"member": "H", "note": "It has 3.0 per nm². From the bottom up, the repeat's layers of atoms around the H are 12 Cu / 12 Cu / 2 H / 12 Cu / 12 Cu, with 2.1, 1.1, 1.1 and 2.1 Å between their mean heights. The plane there that the fewest bonds between the leads' atoms cross has 100% as many as in the lower crystal, counting a bond as fading from 2.6 to 2.91 Å.", "r²SCAN": 2.77, "PBEsol": 2.96, "RPBE": 1.95}, {"member": "N", "note": "It has 3.0 per nm². From the bottom up, the repeat's layers of atoms around the N are 12 Cu / 12 Cu / 2 N / 12 Cu / 12 Cu, with 2.1, 1.1, 1.1 and 2.1 Å between their mean heights. The plane there that the fewest bonds between the leads' atoms cross has 79% as many as in the lower crystal, counting a bond as fading from 2.6 to 2.91 Å.", "r²SCAN": 2.88, "PBEsol": 3.02, "RPBE": 1.98}, {"member": "O", "note": "It has 3.0 per nm². From the bottom up, the repeat's layers of atoms around the O are 12 Cu / 12 Cu / 1 O / 11 Cu / 1 O / 12 Cu / 12 Cu, with 2.1, 1.2, 0.9, 0.7, 1.4 and 2.1 Å between their mean heights. The plane there that the fewest bonds between the leads' atoms cross has 87% as many as in the lower crystal, counting a bond as fading from 2.6 to 2.91 Å.", "r²SCAN": 2.54, "PBEsol": 2.65, "RPBE": 1.66}, {"member": "S", "note": "It has 3.0 per nm². From the bottom up, the repeat's layers of atoms around the S are 12 Cu / 12 Cu / 10 Cu + 2 S / 12 Cu / 12 Cu, with 2.1, 2.1, 2.1 and 2.1 Å between their mean heights. The plane there that the fewest bonds between the leads' atoms cross has 83% as many as in the lower crystal, counting a bond as fading from 2.6 to 2.91 Å.", "r²SCAN": 2.39, "PBEsol": 2.62, "RPBE": 1.65}, {"member": "Si", "note": "It has 3.0 per nm². From the bottom up, the repeat's layers of atoms around the Si are 12 Cu / 12 Cu / 10 Cu + 2 Si / 12 Cu / 12 Cu, with 2.1, 2.1, 2.1 and 2.1 Å between their mean heights. The plane there that the fewest bonds between the leads' atoms cross has 83% as many as in the lower crystal, counting a bond as fading from 2.6 to 2.91 Å.", "r²SCAN": 2.9, "PBEsol": 3.07, "RPBE": 2.08}], "agreement": {"margin": 0.05, "all methods": {"on_each_member's_sign": {"agree": 9, "disagree": 0}, "on_each_pair's_order": {"agree": 30, "disagree": 0, "too_close_to_tell": 6}}, "PBEsol against r²SCAN": {"on_each_member's_sign": {"agree": 9, "disagree": 0}, "on_each_pair's_order": {"agree": 31, "disagree": 0, "too_close_to_tell": 5}, "mean_difference": 0.17, "mean_absolute_difference_as_percent_of_the_mean_size": 6.5, "mean_absolute_difference_in_changes_between_members_as_percent_of_their_mean_size": 11.8}, "RPBE against r²SCAN": {"on_each_member's_sign": {"agree": 9, "disagree": 0}, "on_each_pair's_order": {"agree": 30, "disagree": 0, "too_close_to_tell": 6}, "mean_difference": -0.829, "mean_absolute_difference_as_percent_of_the_mean_size": 31.8, "mean_absolute_difference_in_changes_between_members_as_percent_of_their_mean_size": 14.8}}}]}